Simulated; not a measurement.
{"formula": "V2NiRh5", "space_group": "I4/mmm", "property": "electric field gradients and quadrupole couplings", "method": {"name": "r²SCAN", "program": "our DFT code", "known_error": "In our tests on 74 crystals, none a known magnet or with a U, 83 quadrupole couplings lay typically 10% from the measured ones, but small ones can be far off, and in four salts with nearly degenerate d orbitals Fe's Mössbauer splittings were mostly 1.6 to 3 times too large."}, "notes": ["The gradients are for atoms at rest. Vzz is the tensor's principal value of largest size. A coupling is the size of eQVzz/h, for the isotope's tabulated quadrupole moment Q (Stone, IAEA, INDC(NDS)-0833, 2021). A site's number counts its element's sites in the structure's order.", "The gradient at Ni is less sure than the known error says. In our repeats of gradients over 0.3 × 10²¹ V/m² that passed our other checks, our DFT code's and VASP's sizes differed by over a quarter at 17 of 48 sites of Ni and 12 of 44 of Ir, against 4% of all others.", "The gradients are those of the magnetic state, whose order, uneven filling of the orbitals or slight distortion can give a site a gradient or an asymmetry that the structure's symmetry forbids. Where it makes a site's atoms differ, the largest is given. An NQR line leaves out the hyperfine field of that order, which would split it.", "The remaining notes are on the crystal's structure and ground state.", "r²SCAN can give a metal moments that are too large, or that the real one lacks, and can choose the wrong order."], "caution": "Some of these results are doubtful; see the notes after them.", "structure": {"cell": {"a": 5.338, "c": 7.356}, "sites": [["V", "4c", 0, 0.5, 0], ["Ni", "2a", 0, 0, 0], ["Rh", "2b", 0, 0, 0.5], ["Rh", "8f", 0.25, 0.25, 0.25]], "relaxed_in": "r²SCAN", "starting_structure": "a calculated one from the Alexandria database"}, "values": {"sites": {"V": {"Vzz_1e21_V_per_m2": 1.4, "asymmetry": 0.36, "Vzz_axis": "at right angles to c (towards a neighbouring Ni)", "isotope": "51V", "quadrupole_coupling_size_MHz": 1.76, "highest_NQR_line_MHz": 0.372}, "Ni": {"Vzz_1e21_V_per_m2": 0.2, "asymmetry": 0.0, "isotope": "61Ni", "quadrupole_coupling_size_MHz": 0.773, "highest_NQR_line_MHz": 0.386}, "Rh1": {"Vzz_1e21_V_per_m2": -3.53, "asymmetry": 0.0}, "Rh2": {"Vzz_1e21_V_per_m2": -3.16, "asymmetry": 0.62}}}, "ground_state": {"method": "r²SCAN", "program": "our DFT code", "energy_above_hull_meV_per_atom": 26, "magnetic_order": "ferromagnetic"}, "notes_on_the_results": {"notes": ["By Löwdin's projections, V's d orbitals hold 3.79 electrons, and dxy + dx²−y² − (dxz + dyz)/2 − dz² is +0.05, with z along the axis of Vzz. These counts move charge from anions to cations, so they compare only between sites with like neighbours, and to about 0.03 electron. A positive imbalance makes Vzz more positive, but uneven p orbitals, which aren't counted, often outweigh it.", "At Ni, Rh1 and Rh2, a coarser mesh of k-points may change the gradient by up to a quarter, or by 0.04 × 10²¹ V/m² where it is small."]}, "run_times": {"this_property": ["Our DFT code, r²SCAN single point with electric field gradients, 2 runs (8 atoms, spin-polarised): 44 s (12×12×12 k-mesh) and 83 s (16×16×16 k-mesh) on 16 vCPUs (AMD EPYC).", "Our DFT code, r²SCAN single point (8 atoms, 10×10×10 k-mesh, spin-polarised): 1.9 min on 4 vCPUs (AMD EPYC).", "Together these used 41 vCPU-minutes."]}}